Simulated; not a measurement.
{"formula": "DyVO4", "space_group": "I4_1/amd", "property": "infrared spectrum", "method": {"name": "r²SCAN, from the harmonic vibrations at Γ and the Born charges", "program": "our DFT code", "known_error": "In our tests of r²SCAN on 200 measured infrared and Raman lines of 41 crystals, half of the frequencies were within 1.6% and nine in ten within 7%, soft ones worst, but no intensity was compared with a measurement; none of those tests used our PAW files with 4f in the core."}, "notes": ["By symmetry, the optical modes are 2A1g + 4B1g + B2g + 5Eg, seen in Raman spectra alone; 3A2u + 4Eu, seen in infrared spectra alone; and A1u + A2g + B1u + 2B2u, seen in neither.", "Only a few kinds of bond are examined in naming a mode's motion, so it may also stretch others.", "The lines are at their harmonic, transverse frequencies. Stability away from Γ wasn't calculated. Intensities are areas, averaged over directions and for a mole of the formula as it's written. A relative one has the largest as 100, and is null where symmetry forbids the line. Brackets give the direction of the field that is absorbed. Only the main shares of the kinetic energy are given.", "The remaining notes are on the crystal's structure and ground state.", "Dy is calculated as trivalent, with its 4f electrons held in the core, so their moment and levels are left out. Its PAW file is pslibrary's, regenerated with an added f projector that was set by agreement with VASP.", "The gap in r²SCAN is usually too narrow, but the 4f levels that are left out, above all Pr's and Tb's, can really lie inside a wide gap, and make the real one narrower still."], "caution": "The crystal's structure or ground state is in some doubt; see the notes after the results.", "structure": {"origin_choice": 2, "cell": {"a": 7.122, "c": 6.269}, "sites": [["Dy", "4a", 0, 0.75, 0.125], ["V", "4b", 0, 0.25, 0.375], ["O", "16h", 0, 0.066, 0.2008]], "relaxed_in": "r²SCAN", "starting_structure": "a measured one from the Crystallography Open Database"}, "values": {"infrared_active_lines": 7, "strongest_line_cm-1": 796, "its_intensity_km_per_mol": 2803, "total_intensity_km_per_mol": 5580, "highest_polar_longitudinal_frequency_cm-1": 970, "lines": [{"frequency_cm-1": 92, "symmetry": "B1u", "relative_intensity": null, "raman_active": false, "kinetic_energy": "O 100%", "motion": "turns VO₄ groups"}, {"frequency_cm-1": 115, "symmetry": "Eg", "relative_intensity": null, "raman_active": true, "kinetic_energy": "Dy 81%"}, {"frequency_cm-1": 124, "symmetry": "B1g", "relative_intensity": null, "raman_active": true, "kinetic_energy": "Dy 94%"}, {"frequency_cm-1": 159, "symmetry": "Eg", "relative_intensity": null, "raman_active": true, "kinetic_energy": "O 79%"}, {"frequency_cm-1": 179, "symmetry": "Eu (⊥ c)", "relative_intensity": 12, "raman_active": false, "kinetic_energy": "O 36%, Dy 34%, V 30%"}, {"frequency_cm-1": 180, "symmetry": "A2g", "relative_intensity": null, "raman_active": false, "kinetic_energy": "O 100%", "motion": "turns VO₄ groups"}, {"frequency_cm-1": 209, "symmetry": "A2u (∥ c)", "relative_intensity": 20, "raman_active": false, "kinetic_energy": "O 49%, Dy 39%", "motion": "shifts VO₄ groups"}, {"frequency_cm-1": 249, "symmetry": "Eg", "relative_intensity": null, "raman_active": true, "kinetic_energy": "O 56%, V 32%", "motion": "stretches Dy–O"}, {"frequency_cm-1": 258, "symmetry": "Eu (⊥ c)", "relative_intensity": 5, "raman_active": false, "kinetic_energy": "O 93%", "motion": "stretches Dy–O"}, {"frequency_cm-1": 262, "symmetry": "B1g", "relative_intensity": null, "raman_active": true, "kinetic_energy": "O 52%, V 43%", "motion": "shifts VO₄ groups"}, {"frequency_cm-1": 266, "symmetry": "B2g", "relative_intensity": null, "raman_active": true, "kinetic_energy": "O 100%", "motion": "bends VO₄ groups"}, {"frequency_cm-1": 312, "symmetry": "Eu (⊥ c)", "relative_intensity": 0, "raman_active": false, "kinetic_energy": "O 80%, V 19%", "motion": "bends VO₄ groups"}, {"frequency_cm-1": 350, "symmetry": "A1u", "relative_intensity": null, "raman_active": false, "kinetic_energy": "O 100%", "motion": "bends VO₄ groups"}, {"frequency_cm-1": 386, "symmetry": "A1g", "relative_intensity": null, "raman_active": true, "kinetic_energy": "O 100%", "motion": "bends VO₄ groups"}, {"frequency_cm-1": 393, "symmetry": "Eg", "relative_intensity": null, "raman_active": true, "kinetic_energy": "O 88%", "motion": "bends VO₄ groups"}, {"frequency_cm-1": 454, "symmetry": "A2u (∥ c)", "relative_intensity": 2, "raman_active": false, "kinetic_energy": "O 66%, V 32%", "motion": "bends VO₄ groups"}, {"frequency_cm-1": 460, "symmetry": "B2u", "relative_intensity": null, "raman_active": false, "kinetic_energy": "O 100%", "motion": "bends VO₄ groups"}, {"frequency_cm-1": 491, "symmetry": "B1g", "relative_intensity": null, "raman_active": true, "kinetic_energy": "O 78%, V 22%", "motion": "bends VO₄ groups"}, {"frequency_cm-1": 796, "symmetry": "Eu (⊥ c)", "relative_intensity": 100, "raman_active": false, "kinetic_energy": "O 68%, V 32%", "motion": "stretches V–O antisymmetrically"}, {"frequency_cm-1": 825, "symmetry": "A2u (∥ c)", "relative_intensity": 59, "raman_active": false, "kinetic_energy": "O 62%, V 37%", "motion": "stretches V–O antisymmetrically"}, {"frequency_cm-1": 836, "symmetry": "B1g", "relative_intensity": null, "raman_active": true, "kinetic_energy": "O 68%, V 31%", "motion": "stretches V–O antisymmetrically"}, {"frequency_cm-1": 849, "symmetry": "Eg", "relative_intensity": null, "raman_active": true, "kinetic_energy": "O 71%, V 29%", "motion": "stretches V–O antisymmetrically"}, {"frequency_cm-1": 901, "symmetry": "B2u", "relative_intensity": null, "raman_active": false, "kinetic_energy": "O 100%", "motion": "stretches V–O symmetrically"}, {"frequency_cm-1": 918, "symmetry": "A1g", "relative_intensity": null, "raman_active": true, "kinetic_energy": "O 100%", "motion": "stretches V–O symmetrically"}]}, "ground_state": {"method": "r²SCAN", "program": "our DFT code", "energy_above_hull_meV_per_atom": 0, "magnetic_order_without_4f_moments": "none"}, "notes_on_the_results": {"notes": ["The Born charges, as means over directions and each element's atoms, are 4.40 for Dy, 3.82 for V and −2.06 for O. A line's dipole needn't follow from the mean Born charges, since their principal values run from −3.88 to −0.80 for O.", "The remaining notes are on the crystal's structure and ground state.", "Learned potentials relaxed some other structures of this formula and put them higher, and DFT didn't calculate them, so one may still be lower."]}, "run_times": {"this_property": ["Our DFT code, r²SCAN DFPT Γ-point phonons, permittivity and Born charges with their ground state (12 atoms, 4×4×4 k-mesh): 1.9 min on 16 vCPUs (AMD EPYC)."]}}